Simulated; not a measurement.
{"formula": "SnSb4Te7", "space_group": "P-3m1", "property": "relaxed structure and formation energy", "method": {"name": "r²SCAN+rVV10", "program": "our DFT code", "known_error": "On layered crystals in our tests, it missed measured formation enthalpies by 0.08 eV per atom and volumes by 1.9% on average. Its competing phases and elements may have used any of our builds. Put on one zero, their energies agreed within 0.13 meV per atom in nine of ten, but about one magnetic run in fifty ended in another state."}, "notes": ["A learned potential took the relaxation's first steps, and DFT finished it. No distortion of lower symmetry was looked for, except any that an order of spins or orbitals brings, so the crystal may be unstable against one.", "The values with spin–orbit coupling rest on a further run, with no atom moved. All the others leave it out. In our tests on six compounds, our DFT code and VASP differed by 0.01 eV per atom on average in the coupling's effect on the formation energy.", "The hull is built from a list of measured and predicted phases of these elements, in the same method. Most of those were relaxed by a learned potential and then loosely by DFT, which in a few left the potential's cell as it was.", "A label such as Sb1 counts that element's sites, in the structure's order.", "The formation energy is relative to grey Sn, rhombohedral Sb and trigonal Te.", "Its two gaps alone don't show whether spin–orbit coupling has inverted the bands.", "Without spin–orbit coupling, a narrow gap in r²SCAN+rVV10 of a compound of Sb, Te, Hg or Tl can be too wide as well as too narrow.", "With spin–orbit coupling a gap in r²SCAN+rVV10 is usually too narrow, unless the bands are inverted, so it needn't be nearer the real one than the gap without."], "caution": "Some of these results are doubtful; see the notes after them.", "structure": {"cell": {"a": 4.316, "c": 24.254}, "sites": [["Sn", "1a", 0, 0, 0], ["Sb", "2d", "1/3", "2/3", 0.1598], ["Sb", "2d", "1/3", "2/3", 0.4191], ["Te", "1b", 0, 0, 0.5], ["Te", "2c", 0, 0, 0.2286], ["Te", "2d", "1/3", "2/3", 0.6505], ["Te", "2d", "1/3", "2/3", 0.9221]], "relaxed_in": "r²SCAN+rVV10", "before_relaxation": {"source": "a calculated one from the Alexandria database", "space_group": "P-3m1", "cell": {"a": 4.368, "c": 24.418}, "sites": [["Sn", "1a", 0, 0, 0], ["Sb", "2d", "1/3", "2/3", 0.1601], ["Sb", "2d", "1/3", "2/3", 0.4192], ["Te", "1b", 0, 0, 0.5], ["Te", "2c", 0, 0, 0.2289], ["Te", "2d", "1/3", "2/3", 0.6502], ["Te", "2d", "1/3", "2/3", 0.9214]]}}, "values": {"formation_energy_eV_per_atom": -0.158, "energy_above_hull_meV_per_atom": 0, "cohesive_energy_eV_per_atom": 2.84, "band_gap_eV": 0.29, "gap_is_direct": true, "least_direct_gap_eV": 0.29, "density_g_per_cm3": 6.36, "volume_Å3_per_atom": 32.6, "magnetic_order": "none", "formation_energy_with_spin_orbit_eV_per_atom": -0.148, "band_gap_with_spin_orbit_eV": 0.08, "least_direct_gap_with_spin_orbit_eV": 0.09, "dimensions_of_bonding": 2, "is_polar": false, "nearest_neighbours_Å": {"Sb–Te": 3.0, "Sn–Te": 3.13}, "neighbours": {"Sn": "6 Te at 3.13 Å [SnTe₆ octahedron]", "Sb1 and Sb2": "6 Te at 3.00 to 3.19 Å [SbTe₆ octahedron, angles 85 to 92°]", "Te1": "6 Sb at 3.17 Å", "Te2 and Te3": "3 Sb at 3.00 to 3.01 Å", "Te4": "3 Sn at 3.13 Å and 3 Sb at 3.19 Å"}, "lowest_mixture_of_other_formulas": [{"formula": "SnSb6Te10", "space_group": "R-3m", "share_of_atoms": 0.944, "formation_energy_eV_per_atom": -0.151, "structure_is_by_analogy": true}, {"formula": "SnTe", "space_group": "Fm-3m", "share_of_atoms": 0.056, "formation_energy_eV_per_atom": -0.283, "structure_is_from": "the Materials Project"}], "energy_above_that_mixture_meV_per_atom": 0}, "measured": ["Measured: formation enthalpy -0.1748 eV/atom (298 K, EMF measurements).", "Measured: formation enthalpy -202.4 kJ/mol (powder, 298 K, EMF of concentration cells).", "Measured: formation enthalpy -202.4 kJ/mol (298 K, EMF measurements)."], "notes_on_the_results": {"notes": ["With a gap as narrow as this crystal's, r²SCAN+rVV10 can put the wrong valley lowest, as it does in Ge.", "Through its 6 Te, Sn shares edges with 6 Sn and 6 Sb, and corners with 6 Sb. Through its 6 Te, Sb1 shares edges with 3 Sn and 6 Sb, and corners with 3 Sn. Through its 6 Te, Sb2 shares edges with 9 Sb, and corners with 3 Sb (Sb–Te–Sb 180°).", "The strongest bonds, judged by their lengths, form layers, and the shortest contact between those is Te–Te at 3.85 Å.", "Learned potentials relaxed some other structures of this formula and put them higher, and DFT didn't calculate them, so one may still be lower.", "No moments survive from a start with parallel spins.", "The band gap is direct, at A."]}, "run_times": {"relaxation_and_ground_state": ["The learned potential PET-MAD, first guess at the structure, which DFT may not use (12 atoms): 14 s on 4 vCPUs (AMD EPYC).", "Our DFT code, r²SCAN+rVV10 single point, 4 runs (12 atoms): from 9 s (36 k-points, light settings) to 14 s (27 k-points, spin-polarised) on 4 vCPUs (AMD EPYC), summing to 47 s.", "Our DFT code, r²SCAN+rVV10 relaxation, 2 runs (12 atoms): 11 s (144 k-points, 4 steps) and 15 s (98 k-points, 6 steps) on 16 vCPUs (AMD EPYC).", "Our DFT code, r²SCAN+rVV10 single point with band energies (12 atoms, 98 k-points, bands at 72 k-points): 11 s on 16 vCPUs (AMD EPYC).", "Our DFT code, r²SCAN+rVV10 single point with band energies, 2 runs (12 atoms, 98 k-points): 15 s (bands at 8 k-points) and 18 s (bands at 3 k-points) on 4 vCPUs (AMD EPYC).", "Our DFT code, r²SCAN+rVV10+SOC single point with band energies, 2 runs (12 atoms, 36 k-points): 19 s (bands at 9 k-points) and 19 s (with a search for the band edges over many further k-points) on 16 vCPUs (AMD EPYC).", "Together these used 26 vCPU-minutes."]}}